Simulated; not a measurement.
{"formula": "YbPtGe2", "space_group": "Immm", "property": "electric field gradients and quadrupole couplings", "method": {"name": "r²SCAN", "program": "dft", "known_error": "These runs use's own PAW data, which differ from the ground state's."}, "notes": ["The gradients are for atoms at rest. Vzz is the tensor's principal value of largest size. A coupling is the size of eQVzz/h, for the isotope's tabulated quadrupole moment Q (Stone, IAEA, INDC(NDS)-0833, 2021). A site's number counts its element's sites in the structure's order.", "Spin–orbit coupling is left out, which can move the gradients at and beside Yb and Pt. In our tests it moved some heavy elements' by next to nothing, and Bi's in Bi₂Se₃ by over half.", "We haven't compared a gradient at Pt with measurement, so the known error doesn't cover it.", "The remaining notes are on the crystal's structure and ground state.", "r²SCAN binds trivalent Yb too weakly, by about 0.6 eV for each Yb atom beyond its usual error, and divalent YbCl₂ by 0.4, in our tests against measurement. It also puts Yb's filled 4f levels too high, which narrows the gap of a compound of divalent Yb or closes it."], "caution": "Some of these results are doubtful; see the notes after them.", "values": {"sites": {"Yb1": {"Vzz_1e21_V_per_m2": null}, "Yb2": {"Vzz_1e21_V_per_m2": null}, "Pt": {"Vzz_1e21_V_per_m2": -12.6, "asymmetry": 0.85, "Vzz_axis": "towards a neighbouring Ge"}, "Ge1": {"Vzz_1e21_V_per_m2": -10.6, "asymmetry": 0.25, "isotope": "73Ge", "quadrupole_coupling_size_MHz": 50.3, "highest_NQR_line_MHz": 8.35}, "Ge2": {"Vzz_1e21_V_per_m2": -4.48, "asymmetry": 0.16, "isotope": "73Ge", "quadrupole_coupling_size_MHz": 21.2, "highest_NQR_line_MHz": 3.53}, "Ge3": {"Vzz_1e21_V_per_m2": 9.67, "asymmetry": 0.14, "isotope": "73Ge", "quadrupole_coupling_size_MHz": 45.8, "highest_NQR_line_MHz": 7.63}}}, "structure": {"cell": {"a": 4.333, "b": 8.785, "c": 16.215}, "sites": [["Yb", "4g", 0, 0.2419, 0], ["Yb", "4i", 0, 0, 0.2023], ["Pt", "8l", 0, 0.2493, 0.3526], ["Ge", "4i", 0, 0, 0.4251], ["Ge", "4j", 0.5, 0, 0.0746], ["Ge", "8l", 0, 0.3503, 0.1997]], "relaxed_in": "r²SCAN", "starting_structure": "a calculated one from the Materials Project"}, "ground_state": {"method": "r²SCAN", "program": "dft", "energy_above_hull_meV_per_atom": 0, "magnetic_order": "none"}, "notes_on_the_results": {"notes": ["In 10²¹ V/m², Vzz comes out as +9.78 (asymmetry 0.14) at Yb1 and −3.91 (asymmetry 1.00) at Yb2. That isn't given as a value, since the f shell may be partly filled, and this calculation can't be relied on for which of its orbitals are filled.", "By Löwdin's projections in the DFT code, Pt's d orbitals hold 8.91 electrons, and dxy + dx²−y² − (dxz + dyz)/2 − dz² is −0.02, with z along the axis of Vzz. These counts move charge from anions to cations, so they compare only between sites with like neighbours, and to about 0.03 electron. A positive imbalance makes Vzz more positive, but uneven p orbitals, which aren't counted, often outweigh it.", "The gradient at Pt is what is left of large parts that cancel.", "At Ge1, Ge2 and Ge3, a coarser mesh of k-points may change the gradient by up to a quarter, or by 0.04 × 10²¹ V/m² where it is small.", "Where the asymmetry is near 1, Vzz's sign and axis say little."]}, "run_times": {"this_property": ["r²SCAN single point with electric field gradients (16 atoms, 648 k-points): 3.6 min on 4 vCPUs (Intel Xeon).", "r²SCAN single point with electric field gradients on a coarser k-mesh as a check (16 atoms, 288 k-points): 82 s on 4 vCPUs (Intel Xeon).", "r²SCAN single point (16 atoms, 432 k-points): 53 s on 16 vCPUs (AMD EPYC).", "Together these used 34 vCPU-minutes."]}}